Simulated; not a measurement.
{"property": "adsorption energy", "adsorbate": "MeOH", "adsorbate_name": "methanol", "adsorbate_formula": "CH4O", "surface": "bare monoclinic HfO₂(-111)", "series": ["Adsorption of water and the alcohols, ROH, on bare monoclinic HfO₂(-111), changing the group R", "Adsorption of MeOH on bare oxides, changing the oxide", "Adsorption of MeOH on bare HfO₂, changing its form and face", "Adsorption of MeOH on monoclinic HfO₂(-111), changing how the surface is ended"], "definition": "The energy of the slab with one adsorbate, less those of the relaxed clean slab and the free adsorbate, so that a negative one means binding. It has no zero-point, thermal or spin–orbit term.", "method": "Plane-wave PAW DFT, with a dipole correction and Gaussian smearing of 0.01 eV, extrapolated to none. r²SCAN+rVV10 relaxed the slabs at a cutoff of 570 eV with the Γ point. rev-vdW-DF2, RPBE-D3, HSE06-D3 and ωB97M-V are self-consistent single points on those structures, at 510 eV (570 for ωB97M-V). D3 is the dftd3 library's, with zero damping for RPBE and Becke–Johnson damping for HSE06. The free adsorbate is in a box, at Γ. The DFT code's cutoffs are the middle of a smooth edge, and its single points have its search for lower electronic states. The slab's runs have no spin, and that with the adsorbate was tested for a magnetic state.", "slab": "The slab was cut from the bulk crystal, with 3 trilayers, of which the lowest is held. Its back is bare and relaxed. Its cell has 72 O and 36 Hf, and one adsorbate on one side, which is 0.76 per nm².", "search": "The learned potential PET-MAD with D3 proposed poses from 80 starts and 48 further moves, and a second search proposed other sites for a product. DFT took a few steps in 11 trials, and went on to relax 4. The search was for the whole molecule, and didn't look for its reactions, whose products may lie much lower. Starts were put in contact, so a barrier may lie between the gas and a structure here.", "known_errors": "Against 25 measured energies of small molecules on bare MgO, TiO₂ and ZnO, r²SCAN+rVV10 passed our check. It missed them by 0.12 eV on average (20% of their mean), always binding too strongly, and changes between like cases by 0.08 eV (23%). The other methods' errors in the energies were 9% in rev-vdW-DF2, 17% in RPBE-D3, 24% in HSE06-D3 and 19% in ωB97M-V. In 76 adsorptions of molecules on silicon and, less often, its oxide and nitride, mostly weak ones, the mean differences from our values corrected to CCSD(T) were 8% (0.05 eV) for r²SCAN+rVV10, 10% for rev-vdW-DF2, 12% for ωB97M-V, 15% for RPBE-D3 and 17% for HSE06-D3. In 70 random cases, two searches that were at least as thorough as this one differed by over 0.05 eV in five (by up to 1.2 eV, or about 50%), and in a sixth only one of them found a minimum with the molecule whole. So a lower structure is missed in a few per cent or more. In 25 cases, 1.3 to 2 times the area moved the energy by 0.02 eV on average (1%), and 0.19 at most. In 27 cases on nine crystalline faces, a slab half as thick again moved it by 0.01 eV on average (1%) and 0.08 at most, but on rutile TiO₂(110) the thickness moved it by up to 0.3 eV (12%).", "adsorption_energy_eV": {"r²SCAN+rVV10": -1.54, "rev-vdW-DF2": -1.36, "RPBE-D3": -1.17, "HSE06-D3": -1.47, "ωB97M-V": -1.52}, "agreement": "The 5 functionals agree on the sign. They span 0.37 eV, or 24% of r²SCAN+rVV10's value.", "log10_of_the_desorption_rate_per_s": {"about": "Only an estimate, which takes the binding energy for the barrier. Its prefactor of 1e15 per second is assumed, and could be off by two or three powers of ten. Each 0.1 eV of error in the energy is about another, and r²SCAN+rVV10 mostly binds too strongly, so the true rate is probably higher, and may lie outside the range. A reaction may come first.", "150 °C": {"r²SCAN+rVV10": -3, "range_over_the_functionals": [-3, 1]}, "300 °C": {"r²SCAN+rVV10": 1, "range_over_the_functionals": [1, 5]}}, "in_r²SCAN+rVV10": {"geometry": {"about": "A bond here is a distance within 0.4 Å of the sum of two covalent radii, or 0.3 Å with H.", "binding": "Its O is bonded to 1 Hf of the surface. It donates 1 hydrogen bond.", "bonds_to_the_surface": {"adsorbate O (which had bonds to 1 C and 1 H) to surface Hf (which had bonds to 6 O)": {"ang": [2.22], "bond_index_ICOBI": [0.42]}}, "hydrogen_bonds_ang": [{"adsorbate O–H···O": 1.45}], "height_of_its_lowest_O_over_the_outermost_O_ang": 0.68, "its_most_changed_bonds_free_and_adsorbed_ang": {"O–H": [[0.96, 1.056]], "C–O": [[1.42, 1.429]], "C–H": [[1.095, 1.087], [1.088, 1.091], [1.095, 1.094]]}, "angles_free_and_adsorbed_deg": {"at its bonded O": [[108.1], [108.5]]}, "largest_move_in_the_slab_but_for_H_ang": {"O": 0.36}, "shortest_distance_to_its_periodic_images_ang": 9.9}, "parts_of_the_energy_eV": {"straining_the_slab": 0.48, "straining_the_adsorbate": 0.22, "joining_the_two_in_those_shapes": -2.24}, "rVV10's_term_within_the_whole_eV": -0.24, "bader_charges_e": {"net_on_the_adsorbate's_atoms": -0.01, "at_its_closest_bonds_before_and_after": {"adsorbate O (which had bonds to 1 C and 1 H)": [-1.11, -1.23], "surface Hf (which had bonds to 6 O)": [2.69, 2.72]}}, "dipole_of_the_free_adsorbate_debye": 1.6, "shift_of_the_vacuum_level_on_adsorption_eV": -0.36, "vibrations": {"about": "Harmonic and unscaled. The slab is fixed. Modes against the surface are rough, and those under 100 cm⁻¹ aren't listed.", "free_per_cm": [3829, 3113, 3035, 2982, 1507, 1494, 1472, 1373, 1172, 1082, 1041, 301], "adsorbed_per_cm": [3137, 3079, 3004, 2096, 1559, 1498, 1474, 1457, 1179, 1173, 1095, 1038, 386, 239, 214, 157, 102], "change_of_zero_point_energy_on_adsorption_eV": 0.04}, "other_relaxed_structures": [{"binding": "Its O is bonded to 1 Hf of the surface. It donates 1 hydrogen bond.", "closest_bonds": ["adsorbate O (which had bonds to 1 C and 1 H) to surface Hf (which had bonds to 6 O), 2.24 Å"], "energy_from_the_same_zero_eV": -1.44}, {"binding": "It is split into CH3O (bonded to the surface's Hf) and H (bonded to the surface's O). Within the adsorbate 1 O–H bond opened. Within the slab 1 Hf–O bond opened.", "energy_from_the_same_zero_eV": -1.56}], "structure": {"about": "In Å, from the slab's nearest atom, with z along the outward normal.", "cell_ang": [[11.87, 0.0, 0.0], [-4.945, 11.033, 0.0], [0.0, 0.0, 26.0]], "adsorbate": ["C 2.11 1.81 1.79", "O 1.24 2.06 0.68", "H 2.61 0.85 1.66", "H 2.85 2.60 1.85", "H 1.51 1.78 2.70", "H 0.68 1.19 0.48"], "nearest_atoms_of_the_slab": ["O 0.00 0.00 0.00", "Hf 1.61 2.90 -1.34", "O -0.40 2.35 -1.30", "O 3.62 2.51 -0.65", "Hf -1.62 0.73 -0.98", "O 2.04 0.92 -1.95", "O 2.88 -1.06 -0.45", "Hf 1.05 -0.99 -1.47", "O 0.48 4.68 -1.04", "Hf 4.10 0.48 -1.19", "O -0.69 -0.19 -2.48", "Hf 4.70 4.40 -0.94", "O -2.72 2.61 -0.45"]}}, "orbital_levels_from_the_vacuum_eV": {"about": "A thin slab's edges differ from a thick crystal's, and may be those of either face. An empty level within 1.2 eV of the vacuum is left out.", "r²SCAN+rVV10": {"clean_slab_over_the_whole_zone": {"highest_filled": -6.84, "lowest_empty": -2.36}, "free_adsorbate": {"highest_filled": -6.6}, "clean_slab_on_the_mesh": {"highest_filled": -6.86, "lowest_empty": -2.3}, "with_the_adsorbate_on_the_mesh": {"highest_filled": -6.5, "lowest_empty": -1.95, "shares_of_those_on_the_adsorbate": [0.0, 0.0]}}, "HSE06": {"clean_slab_over_the_whole_zone": {"highest_filled": -7.52, "lowest_empty": -1.91}, "free_adsorbate": {"highest_filled": -7.58}, "with_the_adsorbate_on_the_mesh": {"highest_filled": -7.19, "lowest_empty": -1.53, "shares_of_those_on_the_adsorbate": [0.0, 0.04]}}}, "runs_below": "They are those on the slab with its adsorbate, and any that ran out of memory. The references' had like inputs, and are left out with their warnings. The first steps were stopped after six on purpose, which the DFT code can call a failure.", "run_times": ["search for poses with the learned potential PET-MAD-S 1.6.0 and D3 (114 atoms): 1,835 s on 16 vCPUs (AMD EPYC).", "r²SCAN+rVV10 first steps from several poses in the DFT code, 4 runs (114 atoms): 129 to 573 s each on 8 vCPUs (AMD EPYC).", "r²SCAN+rVV10 relaxation, 4 runs (114 atoms): 173 to 315 s each on 8 vCPUs (AMD EPYC).", "relaxations with a learned potential, and not DFT (114 atoms): 10 s on one shared H100.", "r²SCAN+rVV10 forces at displaced structures, for vibrations, in the DFT code (114 atoms): 1,873 s on 8 vCPUs (AMD EPYC).", "r²SCAN+rVV10 single point, 3 runs (114 atoms): 286 to 433 s each on 8 vCPUs (AMD EPYC).", "rev-vdW-DF2 and RPBE single points (114 atoms): 53 s on 8 vCPUs (AMD EPYC).", "HSE06 single point (114 atoms): 17 s on one H200.", "ωB97M-V single point (114 atoms): 40 s on one H200."]}